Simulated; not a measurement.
{"formula": "ZnSnP2", "space_group": "I-42d", "property": "doping limits", "method": {"name": "r²SCAN supercells of the charged native defects, at one k-point, corrected for their size, and set against HSE06's band edges", "program": "VASP 6.6.1, with our DFT code for the band edges and the permittivity, and pydefect 0.10.1 for the correction", "known_error": "Where two crystals' limits differed by 0.75 eV or more, the one with the lower value had reached the higher measured carrier density in 26 of 26 p-type pairs, mostly against three oxides, and 36 of 47 n-type ones, and in wide gaps the limits can be too hopeful by 0.7 eV or more."}, "notes": ["The limits are from vacancies of Zn, Sn and P; interstitial Zn, Sn and P; the antisites P on Zn, P on Sn, Zn on P, Sn on Zn, Zn on Sn and Sn on P. Net charges are in brackets, with any spin. With its electrons paired, each is taken at its usual charges, or, if it has none, at growing charges of both signs, up to one that is too great for it, and beyond 4 only as far as its ions' full charges lead. Unpaired electrons are tried where one of those states has a level for them. A listed state needn't be the defect's stable one anywhere in the gap, and at a high charge may include carriers that the host traps beside it. The supercell has 48 atoms, and its images lie 10.6 Å apart. There, at one mean-value k-point, away from Γ, VASP relaxed 66 defect structures with PBEsol, and then, with r²SCAN, each defect's best at each charge that it held. A relaxation stops, often at its first step in the second functional, once it is predicted to gain under 4 meV more in the first or 8 meV in the second, and that gain is counted. One that runs out of steps may have up to 50 meV left. The size correction (after Kumagai and Oba) uses a static permittivity of 12.7 to 13.0 by axis.", "A limit is the Fermi level at which the first of these native defects costs nothing, and says nothing of whether a dopant dissolves or is shallow.", "The remaining notes are on the crystal's structure and ground state.", "The gap in r²SCAN is typically 20 to 30% too narrow, by our tests."], "structure": {"cell": {"a": 5.65, "c": 11.325}, "sites": [["Zn", "4a", 0, 0, 0], ["Sn", "4b", 0, 0, 0.5], ["P", "8d", 0.2283, 0.25, 0.125]], "relaxed_in": "r²SCAN", "starting_structure": "a calculated one from the Materials Project"}, "values": {"host_band_gap_eV": 1.67, "p_type_limit_above_valence_band_eV": 0.0, "n_type_limit_below_conduction_band_eV": 0.18, "growth_for_these_limits": "the best for each doping"}, "ground_state": {"method": "r²SCAN", "program": "our DFT code", "energy_above_hull_meV_per_atom": 0, "magnetic_order": "none"}, "notes_on_the_results": {"notes": ["Aligned by the mean electrostatic potential, HSE06's valence-band top lies 0.28 eV below r²SCAN's, and its conduction-band bottom 0.14 eV above r²SCAN's, whose gap is 1.25 eV with the supercell's settings. These values leave out spin–orbit coupling, which narrows the ground state's gap by 0.02 eV. The chemical potentials are bounded by the crystal's competing phases, calculated in our DFT code with r²SCAN at 0 K. Any lower form of its own formula is ignored.", "p-type limit: 0.00 eV, counted from the valence-band top into the gap, and so inside the band. Only with the Fermi level there would Sn on Zn (2+) cost nothing. By HSE06's edges that is too near the edge to tell whether p-type doping is hindered. This is in the growth that favours p-type doping most, with chemical potentials, counted from the elements at 0 K, of −0.19 eV for Zn, −0.11 eV for Sn and −0.40 eV for P, in equilibrium with solid ZnP₂ from the Materials Project and solid Zn₃P₂ from the Materials Project.", "In that growth, with the Fermi level at the valence-band top, the formation energies, in the order in which the donors would pin it, are 0.01 eV for Sn on Zn (2+), 0.69 eV for interstitial Zn (2+), 1.69 eV for P on Zn (3+), 1.84 eV for Zn on P (3+), 0.69 eV for P on Sn (+), 1.54 eV for Zn on P (2+, spin 1/2), 1.92 eV for P on Zn (2+, spin 1/2), 2.94 eV for interstitial P (3+), 1.05 eV for the P vacancy (+), 4.24 eV for interstitial Sn (4+), 3.34 eV for interstitial Sn (3+, spin 1/2), 1.32 eV for Zn on P (+), 1.40 eV for Sn on Zn (+, spin 1/2), 2.81 eV for interstitial Sn (2+), 2.83 eV for interstitial P (2+, spin 1/2), 1.58 eV for interstitial Zn (+, spin 1/2), 2.46 eV for P on Zn (+), 2.76 eV for interstitial P (+) and 3.94 eV for interstitial Sn (+, spin 1/2). Where a defect costs more at a greater charge, by these energies it never takes that charge with the Fermi level in the gap. Sn on Zn (2+) has 4 P at 2.51 Å, where Zn had 4 P at 2.38 Å.", "n-type limit: 0.18 eV, counted from the conduction-band bottom into the gap. With the Fermi level there, Zn on Sn (2−) costs nothing. By HSE06's edges that is too near the edge to tell whether n-type doping is hindered. This is in the growth that favours n-type doping most, with chemical potentials, counted from the elements at 0 K, of −0.96 eV for Zn, −0.08 eV for Sn and −0.03 eV for P, in equilibrium with solid SnP from our own calculations and solid ZnSnP₁₄ from the Materials Project. The limit depends on how stable solid SnP really is, for which only a predicted structure was used.", "In that growth, with the Fermi level at the conduction-band bottom, the formation energies, in the order in which the acceptors would pin it, are −0.36 eV for Zn on Sn (2−), 0.16 eV for the Zn vacancy (2−), 2.09 eV for the Sn vacancy (4−), 1.98 eV for the P vacancy (3−), 2.15 eV for the Sn vacancy (3−, spin 1/2), 1.70 eV for the P vacancy (2−, spin 1/2), 3.22 eV for Zn on P (3−), 1.08 eV for Sn on P (−), 1.10 eV for Zn on Sn (−, spin 1/2), 1.19 eV for the P vacancy (−), 3.68 eV for interstitial P (3−), 2.71 eV for Zn on P (2−, spin 1/2), 3.01 eV for interstitial P (2−, spin 1/2), 1.53 eV for the Zn vacancy (−, spin 1/2), 2.56 eV for interstitial P (−) and 2.67 eV for Zn on P (−). Where a defect costs more at a greater charge, by these energies it never takes that charge with the Fermi level in the gap. Zn on Sn (2−) has 4 P at 2.38 Å, where Sn had 4 P at 2.52 Å.", "The P vacancy (3+), the P vacancy (2+), Zn on P (5+) and Zn on P (4+) are left out, since each doesn't hold that charge here, and takes electrons from the valence band or from distant atoms. Whether a defect holds a charge was tested only in PBEsol or r²SCAN, so a state that is left out might be held with the Fermi level between r²SCAN's band edge and HSE06's. The p-type limit lies beyond r²SCAN's own band edge, so such a state could pin the Fermi level sooner. A hole or an electron in a wide orbital that is made of a band's own states is taken to move with that band's edge from r²SCAN to HSE06. The formation energies above include that change, which is 0.55 eV for interstitial Sn (4+), 0.14 eV for Sn on Zn (+, spin 1/2), 0.14 eV for the P vacancy (2−, spin 1/2), 0.28 eV for the Zn vacancy (−, spin 1/2), 0.29 eV for interstitial P (3−), 0.14 eV for interstitial P (2−, spin 1/2) and 0.28 eV for Zn on Sn (−, spin 1/2)."]}, "run_times": {"this_property": ["Our DFT code, r²SCAN single point (8 atoms, 75 k-points): 4 s on 4 vCPUs (AMD EPYC 9R45).", "Our DFT code, HSE06 single point with band energies (8 atoms, 75 k-points, bands at 2 k-points): 29 s on 16 vCPUs (AMD EPYC).", "Our DFT code, r²SCAN single point with band energies (8 atoms, 5×5×5 k-mesh, bands at 4 k-points): 10 s on 4 vCPUs (AMD EPYC).", "Our DFT code, r²SCAN DFPT Γ-point phonons, permittivity and Born charges with their ground state (8 atoms, 147 k-points, 8×8×8 k-mesh for the density and further k-points of its own for the field's response): 30 s on 16 vCPUs (AMD EPYC).", "pydefect, finite-size charge corrections, 102 runs: 2 to 3 s each on 4 vCPUs, summing to 4.2 min.", "Its runs, timed or not, include those on the perfect crystal, and any on an element, but not those behind its hull of competing phases."]}}